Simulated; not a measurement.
{"step": "SiIN(C(CH3)(NCH3))(CH3)* → Me-amd* + SiI*", "abbreviations": {"Me-amd": "N,N'-dimethylacetamidinate, C4H9N2"}, "face": "CoSi₂(110)", "about": "Part of a network of reactions for the thermal atomic layer deposition of CoSi2 on itself. The slab was cut from the crystal at rev-vdW-DF2's lattice (a = 5.349 Å), and is 7.6 Å thick, with its lowest 60% of atoms held and Co and Si outermost. In rev-vdW-DF2 its surface energy is 16% above that of the lowest face that was tried, (111), at chemical potentials midway between those of the film's equilibria with its two neighbouring solids. In rev-vdW-DF2's tests of this slab with Cl, CO and an adatom, a finer k-mesh than the energies' moved an energy of adsorption by up to 0.03 eV (1.8%), a wider cell (where the site was the same) by 0.02 eV (1.3%), and more held layers by 0.03 eV (1.8%), where the percentages are of those energies' mean size.", "method": "Plane-wave PAW DFT in our DFT code. rev-vdW-DF2 made the structures and vibrations, from starts that learned potentials proposed, and r²SCAN+rVV10, optB88-vdW and RPBE are single points on those structures. optB88-vdW is close kin to rev-vdW-DF2, so their agreement shows little, and RPBE has no dispersion, so it binds large fragments too weakly. A star marks what is adsorbed. Each fragment is alone in its cell on a clean face, where a film that grows is crowded and rough. Energies are electronic, with no zero-point energy unless they say so. The slab is Co30Si60, with its lowest 54 atoms held, in a cell of 1.21 nm² by 25 Å, with a dipole correction. Its k-mesh is 2×2 shifted for structures and 3×3 shifted for energies, which are extrapolated from a Gaussian smearing of 0.2 eV. Each energy had a search for lower electronic states. rev-vdW-DF2's also tested for a magnet, and the other methods have spin only where it found one. Wavenumbers are with the slab held still, so by the reduced mass the stretch of a bond to one of its atoms is too low, by up to about half where that atom is much the lighter. Reactants and products are each at their lowest found, and apart, from runs that aren't among those timed here. Atoms count as bonded within 1.22 times the sum of their covalent radii plus 0.1 Å, and hollows of different stacking aren't told apart.", "search": "The learned potential PET-MAD began 18 scans and 40 guesses with the bonds half made, and refined the lowest, which it also tried at 24 other places. Another learned potential climbed from 32 copies of the lowest tops. DFT tried 3 of the lowest paths, and a lower one may exist. Moves between sites and conformers are taken to be faster than the step. One calculator jumped between all these structures, which is the likely cause of any warning on its trajectory's energy.", "known_errors": ["Against 15 barriers of small molecules on Ru, Rh, Ir and NiAl, derived from measurements (three are those of functionals that match molecular beams, one of them RPBE), the mean absolute error was 0.41 eV (46% of the mean size) in rev-vdW-DF2, 0.50 (55%) in r²SCAN+rVV10, 0.35 (39%) in optB88-vdW and 0.16 (18%) in RPBE. On average rev-vdW-DF2 put the 7 from the gas 0.56 eV (77%) too low, the 5 splittings on the surface 0.29 eV (31%) too low and the 3 recombinations 0.28 eV (22%) too high. In rev-vdW-DF2, 29 differences between them of over 0.2 eV (0.87 on average) were 58% off, and 86% had the right sign. So rev-vdW-DF2 missed our pass mark (0.2 eV and 25%, with differences under 50% off and 85% right in sign). RPBE met it. Trends between faces are barely tested. No measured case had a halogen, a precursor or a large ligand, or was on Mo or a silicide.", "A random 162 steps were searched again on PET-MAD alone, about three times as hard and from another seed. In rev-vdW-DF2 its top was over 0.1 eV lower (about 14% of a typical barrier) in 24, and that much higher in 11. Only 10 of the lower ones were converged saddles that lead to the products, and those were at most 0.5 eV lower.", "As a test of the program alone, VASP made r²SCAN+rVV10 single points on the same structures for 1099 steps of smaller fragments without spin. Its barriers differed from our DFT code's by a mean 0.004 eV (0.6% of their mean size), and by at most 0.03."], "outcome": "The top is a saddle that was converged on DFT's forces, with a negative curvature along its mode. DFT relaxations from its two sides gave the structures before and after it. Those could stop at 0.05 eV/Å, so either may be a shelf and no true minimum.", "top_above_the_reactants_eV": {"rev-vdW-DF2": 0.29, "r²SCAN+rVV10": 0.24, "optB88-vdW": 0.41, "RPBE": 0.16, "range": "0.25 eV, 91% of their mean size (0.17 eV without RPBE)"}, "reaction_energy_eV": {"rev-vdW-DF2": -0.59, "r²SCAN+rVV10": -0.77, "optB88-vdW": -0.41, "RPBE": -1.01, "range": "0.60 eV, 86% of their mean size (0.36 eV without RPBE)", "signs": "agree"}, "rates": {"about": "By transition-state theory, at kT/h over the highest in free energy of the top and the two sides, with no tunnelling, diffusion or count of equivalent paths. Where two fragments meet, a constant is per site, and is to be multiplied by both coverages. The adsorbate's atoms vibrate harmonically on a rigid slab, with imaginary modes and those under 50 cm⁻¹ raised to that, which understates the entropy of what is loosely bound.", "°C": [200, 300, 400], "forward": {"rev-vdW-DF2_zero_point_change_to_the_top_eV": 0.01, "rev-vdW-DF2_prefactor_over_the_top_at_300_°C_per_s": "9.6e+12", "log10_rate_constant_per_s": {"rev-vdW-DF2": [9.7, 10.3, 10.7], "r²SCAN+rVV10": [10.2, 10.7, 11.1], "optB88-vdW": [8.4, 9.2, 9.8], "RPBE": [11.1, 11.5, 11.7], "range": [2.7, 2.3, 1.9], "range_without_RPBE": [1.8, 1.5, 1.3]}}, "backward": {"rev-vdW-DF2_zero_point_change_to_the_top_eV": 0.0, "rev-vdW-DF2_prefactor_over_the_top_at_300_°C_per_s": "8.7e+11", "log10_rate_constant_per_s": {"rev-vdW-DF2": [2.6, 4.2, 5.4], "r²SCAN+rVV10": [1.2, 3.0, 4.4], "optB88-vdW": [3.2, 4.7, 5.8], "RPBE": [-0.5, 1.7, 3.2], "range": [3.7, 3.0, 2.6], "range_without_RPBE": [2.0, 1.7, 1.4]}}}, "in_rev-vdW-DF2": {"apart": {"SiIN(C(CH3)(NCH3))(CH3)*": "N to 1 Si; C to 1 Si; Si to 1 Co and 1 Si", "Me-amd*": "N to 1 Co; N to 1 Si", "SiI*": "Si to 2 Co and 4 Si"}, "along_the_path": {"before": {"eV_against_the_top_on_the_structures_mesh": -0.04, "parting_N11–Si16_Å": 1.95, "bonded": "N to 1 Si; N to 1 Co; Si to 1 Co and 2 Si"}, "top": {"eV_against_the_top_on_the_structures_mesh": 0.0, "parting_N11–Si16_Å": 2.21, "bonded": "N to 1 Si; N to 1 Co; Si to 1 Co and 2 Si"}, "after": {"eV_against_the_top_on_the_structures_mesh": -0.76, "parting_N11–Si16_Å": 3.38, "bonded": "N to 1 Si; N to 1 Co; Si to 2 Co and 4 Si"}}, "at_the_top": {"bonds_to_the_slab_Å": {"N5–Si(s)": [1.88], "N11–Co(s)": [2.04], "Si16–Co(s)": [2.35], "Si16–Si(s)": [2.39, 2.51]}, "own_bonds_Å": {"C1–N5": 1.47, "N5–C6": 1.33, "C6–C7": 1.5, "C6–N11": 1.37, "N11–C12": 1.48, "N11–Si16": 2.21, "Si16–I17": 2.54}, "bader_charge_e": -0.56, "bader_charges_e": {"C1": 0.3, "N5": -1.38, "C6": 0.98, "C7": 0.02, "N11": -1.16, "C12": 0.29, "Si16": 0.54, "I17": -0.42}, "work_function_eV": {"clean": 5.09, "with_it": 4.02}, "d_band_centre_of_the_bonded_atoms_when_clean_eV": -1.17, "largest_move_of_a_slab_atom_Å": 0.25, "wavenumbers_cm-1": "132i 24 37 73 87 104 117 131 172 211 215 247 251 261 291 334 373 383 438 526 580 616 811 944 999 1012 1082 1085 1107 1116 1138 1318 1353 1376 1401 1407 1417 1428 1436 1444 1464 1495 2929 2930 2946 3001 3001 3012 3024 3027 3069", "structure_Å": "C1 0.00 0.00 2.48; H2 -0.89 0.06 3.13; H3 -0.22 -0.71 1.67; H4 0.86 -0.39 3.05; N5 0.30 1.31 1.89; C6 0.51 2.36 2.68; C7 0.38 2.21 4.17; H8 0.58 1.19 4.50; H9 -0.64 2.48 4.50; H10 1.08 2.88 4.68; N11 0.81 3.58 2.14; C12 0.36 4.72 2.97; H13 0.59 5.66 2.44; H14 0.87 4.76 3.94; H15 -0.73 4.68 3.12; Si16 2.85 4.07 1.43; I17 3.87 4.25 3.75; Si(s) 0.58 1.43 0.04; Co(s) 0.94 3.68 0.11; Si(s) 1.85 5.92 0.07; Si(s) 3.02 2.15 0.02"}}, "run_times": ["a search for a fragment's poses with the learned potential PET-MAD (107 atoms): 880 s on 16 vCPUs (AMD EPYC).", "a search for a step's saddles with the learned potential PET-MAD (107 atoms): 3,023 s on 16 vCPUs (AMD EPYC).", "rev-vdW-DF2 search for a saddle and its ends in our DFT code, with the learned potential PET-MAD choosing the steps, 2 runs (107 atoms): 305 to 1,510 s each on 16 vCPUs (AMD EPYC, Intel Xeon).", "rev-vdW-DF2 relaxation of a slab in our DFT code (90 atoms): 25 s on 16 vCPUs (AMD EPYC).", "rev-vdW-DF2 single point on a slab in our DFT code, with a search for lower electronic states, 3 runs (90 to 107 atoms): 59 to 535 s each on 16 vCPUs (AMD EPYC, Intel Xeon).", "r²SCAN+rVV10 single point on a slab in our DFT code, with a search for lower electronic states, 2 runs (90 to 107 atoms): 132 to 317 s each on 16 vCPUs (AMD EPYC, Intel Xeon).", "optB88-vdW single point on a slab in our DFT code, with a search for lower electronic states, 2 runs (90 to 107 atoms): 154 to 174 s each on 16 vCPUs (Intel Xeon).", "RPBE single point on a slab in our DFT code, with a search for lower electronic states, 2 runs (90 to 107 atoms): 38 to 78 s each on 16 vCPUs (AMD EPYC, Intel Xeon).", "searches for saddles and their ends with a learned potential, and not DFT (107 atoms): 13 s on one shared H100.", "rev-vdW-DF2 force constants of an adsorbate by finite differences in our DFT code, 3 runs (107 atoms): 697 to 1,121 s each on 16 vCPUs (AMD EPYC, Intel Xeon)."]}